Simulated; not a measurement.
{"formula": "Cs2NaAlF6", "space_group": "R-3m", "property": "band gap", "method": {"name": "HSE06, without phonons or spin–orbit coupling, but for the values that name the coupling", "program": "dft"}, "notes": ["HSE06's band edges were sought on its k-mesh, at points where the ground state's bands lie at or near their edges, and where its own levels pointed to a narrower gap. So a place that symmetry doesn't fix is usually taken from those bands, and is only rough.", "Coordinates of k are in the reciprocal axes of the conventional cell."], "caution": "The crystal's structure or ground state is in some doubt; see the notes after the results.", "structure": {"cell": {"a": 6.168, "c": 29.746}, "sites": [["Cs", "6c", 0, 0, 0.128], ["Cs", "6c", 0, 0, 0.2808], ["Na", "6c", 0, 0, 0.402], ["Al", "3a", 0, 0, 0], ["Al", "3b", 0, 0, 0.5], ["F", "18h", 0.1368, 0.8632, 0.4635], ["F", "18h", 0.1411, 0.8589, 0.035]], "relaxed_in": "r²SCAN", "starting_structure": "a measured one from the Crystallography Open Database"}, "values": {"band_gap_eV": 9.2, "gap_type": "indirect", "valence_top_at": "near k = (0, 0.29, 1.25)", "conduction_bottom_at": "Γ", "least_direct_gap_eV": 9.24, "least_direct_gap_at": "Γ", "band_gap_with_spin_orbit_eV": 9.2}, "ground_state": {"method": "r²SCAN", "program": "dft", "energy_above_hull_meV_per_atom": 0, "band_gap_eV": 7.97, "magnetic_order": "none"}, "notes_on_the_results": {"notes": ["Spin–orbit coupling doesn't change the gap in r²SCAN on this structure, and so is taken not to change HSE06's.", "The remaining notes are on the crystal's structure and ground state.", "Learned potentials relaxed some other structures of this formula and put them higher, and DFT didn't calculate them, so one may still be lower."], "on_the_method": {"known_error": "In our tests on 19 halides to which it gave over 6 eV, HSE06 was 2 eV narrower than the measured gap on average."}}, "run_times": {"this_property": ["HSE06 single point with band energies (20 atoms, 25 k-points, bands at 4 k-points): 25 s on 16 vCPUs (AMD EPYC).", "r²SCAN+SOC single point with band energies (20 atoms, 32 k-points, with a search for the band edges over many further k-points): 17 s on 16 vCPUs (AMD EPYC).", "Together these used 11 vCPU-minutes.", "Of these, the runs added for a study of the band edges with spin–orbit coupling (methods run: r²SCAN+SOC) used 4.5 vCPU-minutes.", "A calculation may also rest on runs that weren't added for it."]}}